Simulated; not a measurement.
{"material": "NiAs on SiGe(001)", "family": "metallic compounds on silicon and germanium", "design": {"semiconductor": "SiGe", "face": "(001)", "contact": "NiAs"}, "name": "NiAs on SiGe(001)", "semiconductor": "SiGe", "semiconductor_face": "(001)", "contact": "NiAs", "contact_structure": "NiAs type", "contact_space_group": "P6_3/mmc", "spin": "none, so any magnetic order is left out", "terminating_element": null, "segregated_element": null, "method": "Periodic cells of alternating semiconductor and contact, each with two interfaces and its own orientation of the contact, which takes the strain. The learned potential PET-MAD chose each cell's endings and arrangement. Our DFT code then relaxed all but the semiconductor's middle in r²SCAN (PAW, 480 eV). A barrier joins r²SCAN's Fermi level to the bulk's HSE06 band edges through the electrostatic potential in that middle, with spin–orbit coupling in the valence edge. It and the interface energy are means of the cell's two interfaces. The interface energy is against the bulk semiconductor and the strained contact, whose strain energy is the learned potential's, at the chemical potentials given, which are in the middle of any range that is left free, and against the pure element for any added atoms. That with no reservoir has each cell at the potentials that favour it least, of those that the two crystals allow. A relaxation has settled once its forces are under 0.12 eV/Å and the next step promises under 0.03 eV, or once they are under 0.35 eV/Å and two steps have gained under 0.03 eV.", "check_against_measurements": {"summary": "This method failed its comparison with measurements on such contacts. Against published barriers of 12 compound contacts on Si and Ge, half of them sputtered nitrides and most with one reading, it was 0.30 eV off (root mean square). The difference between two contacts was 0.36 eV off, which is worse than the 0.26 eV of predicting none, and had the right sign in only 7 of 18 pairs that differ by 0.2 eV or more. Three of the nitrides, including the worst miss, had an amorphous layer at the interface, which the calculation lacks, but it fails without them too. SiGe and interface energies are unchecked. So these values are this method's, and aren't known to be a real contact's.", "properties": {}}, "notes": ["arsenic's chemical potential is against its layers as r²SCAN relaxed them, which lie much further apart than in grey arsenic", "every interface is clean and at 0 K; the search lets the outer 3 to 4 Å of each crystal mix, which for a reactive metal can take up most or all of the contact, as that may be only 11 Å thick", "the search is short and can miss the lowest arrangement, and the barriers have no image lowering or band bending", "the k-mesh is shifted to leave out the zone's centre, so states at a band's very edge aren't sampled; a negative barrier means that the Fermi level lies in the band, and its size is rough", "VASP supplied the band edges' small steps from the k-mesh to the true extrema, and the spin–orbit shift", "SiGe is an ordered crystal, which stands for the alloy with equal parts"], "caution": "Some of these results are doubtful; see the notes after them.", "electron_barrier_eV": 0.67, "hole_barrier_eV": 0.36, "hse06_band_gap_eV": 1.03, "interface_energy_J_per_m2": 0.83, "interface_energy_with_no_reservoir_J_per_m2": 1.03, "values_are": "means over the cells", "cells_without_a_result": 0, "barrier_standard_error_eV": 0.1, "barrier_standard_error_is": "from the 0.14 eV by which such a contact's cells usually scatter", "chemical_potentials_against_the_elements_eV": {"Si": 0.01, "Ge": 0.01, "Ni": -0.29, "As": -0.29}, "cells": [{"contact_face": "(10-10)", "contact_strains_percent": [4.9, -2.6], "area_angstrom2": 92.2, "formula": "As39Ge48Ni50Si52", "electron_barrier_eV": 0.68, "hole_barrier_eV": 0.36, "interface_energy_J_per_m2": 0.82, "rough_electron_barriers_at_the_semiconductors_upper_and_lower_faces_from_the_field_in_its_middle_eV": [0.62, 0.73], "depth_of_the_deepest_atom_whose_bonding_differs_from_the_bulks_angstrom": 4.2, "k_mesh": [4, 4, 1], "largest_force_eV_per_angstrom": 0.064, "relaxation_settled": true, "thickest_mixed_layer_angstrom": 1.7, "contact_atoms": 89, "contact_atoms_over_3.6_angstrom_from_the_semiconductors": 49, "structure_from_the_learned_potential": {"lattice_angstrom": [[3.921, 7.841, 0.0], [-7.841, 7.841, 0.0], [1.015, 1.943, 36.154]], "species": ["Ni", "Ni", "Ni", "Ni", "Ni", "Ni", "Ni", "Ni", "Ni", "Ni", "As", "As", "As", "As", "As", "As", "As", "As", "Ge", "As", "Ni", "Ni", "Ni", "Ni", "Ni", "Ni", "Ni", "Ni", "Ni", "Si", "Si", "Ni", "Si", "Si", "Ge", "Ge", "Ge", "Ge", "Ge", "Si", "Si", "Si", "Si", "Si", "Si", "Ge", "Ge", "Ge", "Ge", "Ge", "Ge", "Si", "Si", "Si", "Si", "Si", "Si", "Ge", "Ge", "Ge", "Ge", "Ge", "Ge", "Si", "Si", "Si", "Si", "Si", "Si", "Ge", "Ge", "Ge", "Ge", "Ge", "Ge", "Si", "Si", "Si", "Si", "Si", "Si", "Ge", "Ge", "Ge", "Ge", "Ge", "Ge", "Si", "Si", "Si", "Si", "Si", "Si", "Ge", "Ge", "Ge", "Ge", "Ge", "Ge", "Si", "Si", "Si", "Si", "Si", "Si", "Ge", "Ge", "Ge", "Ge", "Ge", "Ge", "Si", "Si", "Si", "Si", "Si", "Si", "Ge", "Ge", "Ge", "Ge", "Ge", "Ni", "Ge", "Si", "Si", "Si", "Si", "Si", "Si", "Ni", "Ni", "Ni", "Ni", "Ni", "Ni", "Ni", "Ni", "Ni", "As", "As", "As", "As", "As", "As", "As", "As", "As", "As", "Ni", "Ni", "Ni", "Ni", "Ni", "Ni", "Ni", "Ni", "Ni", "Ni", "As", "As", "As", "As", "As", "As", "As", "As", "As", "As", "Ni", "Ni", "Ni", "Ni", "Ni", "Ni", "Ni", "Ni", "Ni", "Ni", "As", "As", "As", "As", "As", "As", "As", "As", "As", "As"], "cartesian_positions_angstrom": [[-0.194, 7.27, -15.446], [-4.406, 7.94, -15.688], [-2.06, 3.307, -15.434], [-5.623, 10.289, -15.264], [-2.468, 12.004, -15.346], [1.133, 4.896, -15.346], [-3.721, 14.214, -15.29], [-3.19, 5.646, -15.157], [-1.323, 9.778, -15.003], [-0.84, 0.929, -15.124], [0.87, 9.181, -14.426], [-2.354, 7.761, -14.455], [-5.41, 6.182, -14.372], [0.041, 3.026, -14.329], [-4.625, 12.286, -14.193], [0.477, 6.16, -13.317], [-5.22, 9.332, -13.098], [-2.456, 4.191, -13.196], [-4.215, 14.984, -13.088], [-1.886, 11.248, -13.054], [0.272, 1.55, -12.569], [-1.891, 6.438, -12.619], [1.684, 8.125, -12.511], [-4.298, 5.338, -12.508], [-2.365, 8.997, -12.463], [0.126, 10.114, -12.373], [-5.987, 7.239, -12.31], [-4.091, 11.243, -12.066], [-0.311, 4.164, -12.112], [-3.829, 7.429, -11.609], [-0.456, 8.024, -11.604], [1.98, 5.374, -11.536], [-1.527, 2.226, -11.373], [-6.32, 10.881, -11.286], [-3.533, 13.348, -10.989], [-0.204, 5.924, -10.356], [-3.67, 9.641, -10.341], [-3.992, 5.27, -10.14], [-0.062, 10.528, -10.086], [2.04, 5.868, -9.283], [-5.801, 9.858, -9.193], [-1.914, 2.06, -9.046], [-2.102, 13.632, -9.024], [-2.038, 5.813, -8.87], [-1.921, 9.841, -8.81], [1.978, 7.824, -7.803], [-5.967, 7.861, -7.766], [-5.823, 11.798, -7.749], [-1.962, 7.816, -7.558], [-1.864, 3.888, -7.515], [-2.029, 11.796, -7.479], [-0.037, 0.007, -6.297], [0.113, 3.922, -6.232], [0.055, 7.827, -6.271], [-3.902, 3.922, -6.216], [-3.993, 7.847, -6.278], [-3.992, 11.768, -6.195], [0.0, 1.96, -4.852], [0.0, 5.881, -4.852], [0.0, 9.802, -4.852], [-3.921, 5.881, -4.852], [-3.921, 9.802, -4.852], [-3.921, 13.722, -4.852], [-1.96, 13.722, -3.465], [-5.881, 9.802, -3.465], [1.96, 5.881, -3.465], [1.96, 9.802, -3.465], [-1.96, 5.881, -3.465], [-1.96, 9.802, -3.465], [-5.881, 7.841, -2.079], [1.96, 3.921, -2.079], [1.96, 7.841, -2.079], [-1.96, 3.921, -2.079], [-1.96, 7.841, -2.079], [-1.96, 11.762, -2.079], [-3.921, 3.921, -0.693], [-3.921, 7.841, -0.693], [-3.921, 11.762, -0.693], [0.0, 0.0, -0.693], [0.0, 3.921, -0.693], [0.0, 7.841, -0.693], [-3.921, 5.881, 0.693], [-3.921, 9.802, 0.693], [-3.921, 13.722, 0.693], [0.0, 1.96, 0.693], [0.0, 5.881, 0.693], [0.0, 9.802, 0.693], [1.96, 9.802, 2.079], [-1.96, 5.881, 2.079], [-1.96, 9.802, 2.079], [-5.881, 5.881, 2.079], [-5.881, 9.802, 2.079], [1.96, 5.881, 2.079], [-1.96, 3.921, 3.465], [-1.96, 7.841, 3.465], [-1.96, 11.762, 3.465], [-5.881, 7.841, 3.465], [1.96, 3.921, 3.465], [1.96, 7.841, 3.465], [0.0, 0.0, 4.852], [0.0, 3.921, 4.852], [0.0, 7.841, 4.852], [-3.921, 3.921, 4.852], [-3.921, 7.841, 4.852], [-3.921, 11.762, 4.852], [-0.047, 1.983, 6.258], [0.01, 5.865, 6.263], [0.08, 9.804, 6.271], [-3.952, 5.87, 6.21], [-3.904, 9.801, 6.258], [-3.93, 13.71, 6.193], [-5.92, 9.819, 7.596], [-2.012, 5.827, 7.59], [-1.893, 9.764, 7.612], [-2.011, 13.7, 7.602], [2.035, 5.879, 7.682], [-1.933, 2.008, 7.805], [-1.91, 7.783, 8.93], [-5.981, 7.849, 8.923], [-5.855, 11.712, 9.044], [-1.956, 11.689, 9.037], [2.049, 7.804, 9.12], [-3.836, 13.161, 9.228], [-2.136, 4.027, 9.19], [-3.955, 7.913, 10.137], [-0.046, 4.728, 10.163], [0.021, 7.225, 10.299], [-3.723, 15.094, 10.63], [-3.984, 11.447, 10.758], [-4.499, 4.616, 10.842], [1.66, 3.666, 11.462], [2.117, 7.73, 11.54], [-2.372, 4.503, 11.596], [-2.744, 13.198, 11.672], [-2.037, 10.679, 11.767], [-4.402, 9.4, 11.787], [-4.058, 6.606, 11.919], [-0.264, 8.46, 12.145], [0.302, 5.853, 12.106], [-6.029, 7.618, 12.47], [0.234, 10.614, 12.56], [2.706, 5.563, 12.572], [-0.432, 3.638, 12.558], [-2.52, 8.456, 12.67], [-0.988, 0.867, 13.542], [-5.606, 10.449, 13.566], [-2.426, 11.975, 13.671], [-3.082, 5.537, 13.709], [0.012, 7.133, 13.96], [-3.412, 9.902, 14.431], [-5.274, 6.14, 14.428], [-0.941, 5.121, 14.584], [-6.71, 8.319, 14.608], [0.854, 9.194, 14.641], [-0.303, 11.544, 14.736], [-4.578, 12.281, 14.712], [2.208, 6.826, 14.893], [0.104, 2.788, 14.738], [-2.183, 7.544, 14.932], [-1.365, 9.657, 15.743], [-3.465, 14.147, 15.684], [-2.029, 3.232, 15.729], [-4.45, 8.079, 15.65], [1.142, 4.785, 15.736], [1.487, 8.091, 16.738], [-4.784, 4.848, 16.701], [0.74, 1.599, 16.714], [-1.532, 6.221, 16.748], [-3.998, 11.094, 16.703], [-2.632, 4.439, 17.813], [-4.899, 9.161, 17.805], [0.629, 6.018, 17.776], [-1.961, 10.659, 17.875], [3.617, 7.536, 17.73], [-1.417, 2.114, 17.789], [-3.812, 6.779, 17.635], [1.645, 3.586, 17.75], [-0.658, 8.329, 17.654], [-2.936, 13.093, 17.757], [0.224, 10.426, 18.793], [-5.974, 7.245, 18.774], [-0.426, 4.008, 18.82], [-2.718, 8.521, 18.753], [2.746, 5.516, 18.81], [-0.864, 0.961, 19.806], [-3.236, 5.682, 19.823], [-5.621, 10.333, 19.823], [-0.051, 7.217, 19.76], [-2.441, 11.977, 19.855]]}, "structure_relaxed_in_r2scan": {"lattice_angstrom": [[3.921, 7.841, 0.0], [-7.841, 7.841, 0.0], [0.997, 1.92, 36.146]], "species": ["Ni", "Ni", "Ni", "Ni", "Ni", "Ni", "Ni", "Ni", "Ni", "Ni", "As", "As", "As", "As", "As", "As", "As", "As", "Ge", "As", "Ni", "Ni", "Ni", "Ni", "Ni", "Ni", "Ni", "Ni", "Ni", "Si", "Si", "Ni", "Si", "Si", "Ge", "Ge", "Ge", "Ge", "Ge", "Si", "Si", "Si", "Si", "Si", "Si", "Ge", "Ge", "Ge", "Ge", "Ge", "Ge", "Si", "Si", "Si", "Si", "Si", "Si", "Ge", "Ge", "Ge", "Ge", "Ge", "Ge", "Si", "Si", "Si", "Si", "Si", "Si", "Ge", "Ge", "Ge", "Ge", "Ge", "Ge", "Si", "Si", "Si", "Si", "Si", "Si", "Ge", "Ge", "Ge", "Ge", "Ge", "Ge", "Si", "Si", "Si", "Si", "Si", "Si", "Ge", "Ge", "Ge", "Ge", "Ge", "Ge", "Si", "Si", "Si", "Si", "Si", "Si", "Ge", "Ge", "Ge", "Ge", "Ge", "Ge", "Si", "Si", "Si", "Si", "Si", "Si", "Ge", "Ge", "Ge", "Ge", "Ge", "Ni", "Ge", "Si", "Si", "Si", "Si", "Si", "Si", "Ni", "Ni", "Ni", "Ni", "Ni", "Ni", "Ni", "Ni", "Ni", "As", "As", "As", "As", "As", "As", "As", "As", "As", "As", "Ni", "Ni", "Ni", "Ni", "Ni", "Ni", "Ni", "Ni", "Ni", "Ni", "As", "As", "As", "As", "As", "As", "As", "As", "As", "As", "Ni", "Ni", "Ni", "Ni", "Ni", "Ni", "Ni", "Ni", "Ni", "Ni", "As", "As", "As", "As", "As", "As", "As", "As", "As", "As"], "cartesian_positions_angstrom": [[-0.17, 7.259, -15.424], [-4.409, 7.985, -15.63], [-2.052, 3.302, -15.401], [-5.597, 10.337, -15.295], [-2.453, 11.994, -15.36], [1.132, 4.894, -15.345], [-3.689, 14.244, -15.272], [-3.18, 5.648, -15.142], [-1.283, 9.723, -15.129], [-0.861, 0.941, -15.175], [0.872, 9.186, -14.406], [-2.343, 7.764, -14.453], [-5.392, 6.158, -14.376], [0.067, 3.014, -14.336], [-4.597, 12.3, -14.205], [0.505, 6.146, -13.301], [-5.225, 9.322, -13.132], [-2.443, 4.164, -13.159], [-4.23, 14.943, -13.054], [-1.88, 11.247, -13.054], [0.268, 1.53, -12.574], [-1.886, 6.439, -12.617], [1.704, 8.132, -12.483], [-4.268, 5.336, -12.484], [-2.372, 8.965, -12.454], [0.118, 10.081, -12.343], [-5.97, 7.229, -12.362], [-4.097, 11.185, -12.09], [-0.313, 4.168, -12.104], [-3.837, 7.418, -11.626], [-0.452, 7.993, -11.641], [1.958, 5.366, -11.467], [-1.504, 2.231, -11.349], [-6.329, 10.873, -11.277], [-3.551, 13.3, -10.993], [-0.171, 5.938, -10.319], [-3.704, 9.611, -10.339], [-3.996, 5.242, -10.105], [-0.051, 10.541, -10.049], [2.055, 5.87, -9.224], [-5.811, 9.864, -9.162], [-1.906, 2.06, -9.023], [-2.113, 13.632, -9.021], [-2.04, 5.816, -8.868], [-1.931, 9.844, -8.825], [1.979, 7.825, -7.775], [-5.978, 7.864, -7.759], [-5.827, 11.8, -7.715], [-1.964, 7.822, -7.561], [-1.874, 3.896, -7.506], [-2.039, 11.795, -7.479], [-0.034, 0.007, -6.28], [0.098, 3.925, -6.218], [0.046, 7.827, -6.265], [-3.908, 3.92, -6.213], [-3.995, 7.848, -6.281], [-3.986, 11.766, -6.18], [0.0, 1.96, -4.852], [0.0, 5.881, -4.852], [0.0, 9.802, -4.852], [-3.921, 5.881, -4.852], [-3.921, 9.802, -4.852], [-3.921, 13.722, -4.852], [-1.96, 13.722, -3.465], [-5.881, 9.802, -3.465], [1.96, 5.881, -3.465], [1.96, 9.802, -3.465], [-1.96, 5.881, -3.465], [-1.96, 9.802, -3.465], [-5.881, 7.841, -2.079], [1.96, 3.921, -2.079], [1.96, 7.841, -2.079], [-1.96, 3.921, -2.079], [-1.96, 7.841, -2.079], [-1.96, 11.762, -2.079], [-3.921, 3.921, -0.693], [-3.921, 7.841, -0.693], [-3.921, 11.762, -0.693], [0.0, 0.0, -0.693], [0.0, 3.921, -0.693], [0.0, 7.841, -0.693], [-3.921, 5.881, 0.693], [-3.921, 9.802, 0.693], [-3.921, 13.722, 0.693], [0.0, 1.96, 0.693], [0.0, 5.881, 0.693], [0.0, 9.802, 0.693], [1.96, 9.802, 2.079], [-1.96, 5.881, 2.079], [-1.96, 9.802, 2.079], [-5.881, 5.881, 2.079], [-5.881, 9.802, 2.079], [1.96, 5.881, 2.079], [-1.96, 3.921, 3.465], [-1.96, 7.841, 3.465], [-1.96, 11.762, 3.465], [-5.881, 7.841, 3.465], [1.96, 3.921, 3.465], [1.96, 7.841, 3.465], [0.0, 0.0, 4.852], [0.0, 3.921, 4.852], [0.0, 7.841, 4.852], [-3.921, 3.921, 4.852], [-3.921, 7.841, 4.852], [-3.921, 11.762, 4.852], [-0.05, 1.984, 6.25], [-0.003, 5.866, 6.26], [0.075, 9.804, 6.26], [-3.952, 5.872, 6.206], [-3.905, 9.803, 6.256], [-3.94, 13.713, 6.198], [-5.922, 9.817, 7.584], [-2.02, 5.838, 7.597], [-1.896, 9.757, 7.606], [-2.005, 13.725, 7.589], [2.003, 5.879, 7.663], [-1.936, 2.01, 7.788], [-1.896, 7.793, 8.95], [-5.953, 7.866, 8.922], [-5.873, 11.71, 9.042], [-1.908, 11.719, 8.99], [2.056, 7.8, 9.092], [-3.862, 13.081, 9.174], [-2.13, 4.021, 9.176], [-3.934, 7.927, 10.158], [-0.066, 4.742, 10.187], [0.046, 7.235, 10.296], [-3.7, 15.041, 10.568], [-3.97, 11.46, 10.754], [-4.511, 4.606, 10.838], [1.67, 3.683, 11.449], [2.161, 7.699, 11.504], [-2.391, 4.478, 11.563], [-2.704, 13.204, 11.666], [-2.02, 10.695, 11.782], [-4.383, 9.429, 11.79], [-4.086, 6.592, 11.923], [-0.274, 8.471, 12.133], [0.377, 5.877, 12.117], [-6.046, 7.638, 12.473], [0.3, 10.595, 12.563], [2.733, 5.533, 12.566], [-0.425, 3.695, 12.563], [-2.527, 8.447, 12.669], [-0.978, 0.786, 13.554], [-5.608, 10.45, 13.562], [-2.409, 11.982, 13.673], [-3.071, 5.533, 13.696], [-0.006, 7.157, 13.961], [-3.39, 9.917, 14.445], [-5.267, 6.131, 14.472], [-0.929, 5.142, 14.605], [-6.67, 8.322, 14.638], [0.868, 9.216, 14.626], [-0.281, 11.551, 14.741], [-4.574, 12.277, 14.704], [2.137, 6.81, 14.957], [0.069, 2.764, 14.68], [-2.194, 7.546, 14.94], [-1.331, 9.64, 15.735], [-3.496, 14.172, 15.692], [-2.02, 3.234, 15.733], [-4.443, 8.094, 15.656], [1.149, 4.748, 15.74], [1.459, 8.117, 16.753], [-4.792, 4.878, 16.699], [0.706, 1.639, 16.691], [-1.541, 6.228, 16.746], [-3.984, 11.05, 16.691], [-2.64, 4.444, 17.804], [-4.949, 9.148, 17.788], [0.621, 6.029, 17.763], [-1.916, 10.692, 17.847], [3.607, 7.551, 17.73], [-1.416, 2.122, 17.805], [-3.8, 6.799, 17.628], [1.655, 3.586, 17.761], [-0.683, 8.353, 17.7], [-2.957, 13.088, 17.766], [0.254, 10.401, 18.79], [-5.979, 7.234, 18.775], [-0.433, 4.026, 18.816], [-2.756, 8.564, 18.766], [2.725, 5.554, 18.791], [-0.859, 0.936, 19.803], [-3.231, 5.679, 19.819], [-5.63, 10.323, 19.833], [-0.066, 7.192, 19.788], [-2.439, 11.968, 19.847]]}}, {"contact_face": "(10-11)", "contact_strains_percent": [2.6, -6.1], "area_angstrom2": 61.5, "formula": "As30Ge32Ni33Si36", "electron_barrier_eV": 0.66, "hole_barrier_eV": 0.37, "interface_energy_J_per_m2": 0.83, "rough_electron_barriers_at_the_semiconductors_upper_and_lower_faces_from_the_field_in_its_middle_eV": [0.6, 0.73], "depth_of_the_deepest_atom_whose_bonding_differs_from_the_bulks_angstrom": 4.0, "k_mesh": [4, 4, 1], "largest_force_eV_per_angstrom": 0.095, "relaxation_settled": true, "thickest_mixed_layer_angstrom": 0.4, "contact_atoms": 63, "contact_atoms_over_3.6_angstrom_from_the_semiconductors": 41, "structure_from_the_learned_potential": {"lattice_angstrom": [[7.841, 0.0, 0.0], [0.0, 7.841, 0.0], [2.382, -2.648, 37.722]], "species": ["Ni", "Ni", "Ni", "As", "As", "As", "Ni", "Ni", "Ni", "As", "As", "As", "Ni", "Ni", "Si", "Si", "Si", "Si", "Ge", "Ge", "Ge", "Ge", "Si", "Si", "Si", "Si", "Ge", "Ge", "Ge", "Ge", "Si", "Si", "Si", "Si", "Ge", "Ge", "Ge", "Ge", "Si", "Si", "Si", "Si", "Ge", "Ge", "Ge", "Ge", "Si", "Si", "Si", "Si", "Ge", "Ge", "Ge", "Ge", "Si", "Si", "Si", "Si", "Ge", "Ge", "Ge", "Ge", "Si", "Si", "Si", "Si", "Ge", "Ge", "Ge", "Ge", "Si", "Si", "Si", "Si", "Ge", "Ge", "Ge", "Ge", "Si", "Ni", "Si", "Si", "Si", "Ni", "Ni", "Ni", "As", "As", "As", "As", "Ni", "Ni", "Ni", "As", "As", "Ni", "Ni", "Ni", "As", "As", "As", "Ni", "Ni", "Ni", "As", "As", "As", "Ni", "Ni", "Ni", "As", "As", "As", "Ni", "Ni", "Ni", "As", "As", "As", "Ni", "Ni", "Ni", "As", "As", "As", "Ni", "Ni", "Ni", "As", "As", "As"], "cartesian_positions_angstrom": [[3.846, 7.451, -15.586], [1.039, 2.444, -15.523], [6.412, 4.88, -15.506], [7.82, 6.382, -14.433], [5.188, 1.209, -14.415], [2.457, 3.712, -14.201], [2.267, 6.056, -14.22], [4.867, 3.529, -14.204], [7.557, 0.925, -14.174], [4.582, 5.823, -14.008], [7.299, 3.271, -13.947], [2.04, 0.268, -13.091], [6.002, 7.322, -13.054], [3.575, 2.061, -12.779], [7.792, 0.183, -11.852], [4.718, 3.873, -11.811], [4.242, 7.844, -11.755], [7.123, 3.924, -11.645], [7.788, 5.967, -10.522], [3.946, 5.813, -10.476], [7.805, 2.027, -10.35], [3.986, 1.967, -10.354], [1.941, 5.835, -9.136], [5.876, 5.922, -9.032], [1.975, 1.993, -9.052], [5.897, 1.955, -8.929], [1.96, 7.816, -7.709], [1.962, 3.935, -7.645], [5.89, 3.959, -7.616], [5.871, 7.829, -7.578], [3.921, 3.932, -6.243], [3.888, -0.006, -6.246], [0.008, 3.926, -6.239], [0.022, -0.006, -6.252], [3.921, 5.881, -4.852], [3.921, 1.96, -4.852], [0.0, 5.881, -4.852], [0.0, 1.96, -4.852], [5.881, 1.96, -3.465], [5.881, 5.881, -3.465], [1.96, 1.96, -3.465], [1.96, 5.881, -3.465], [5.881, 3.921, -2.079], [5.881, 0.0, -2.079], [1.96, 3.921, -2.079], [1.96, 0.0, -2.079], [0.0, 0.0, -0.693], [0.0, 3.921, -0.693], [3.921, 0.0, -0.693], [3.921, 3.921, -0.693], [0.0, 1.96, 0.693], [0.0, 5.881, 0.693], [3.921, 1.96, 0.693], [3.921, 5.881, 0.693], [1.96, 5.881, 2.079], [1.96, 1.96, 2.079], [5.881, 5.881, 2.079], [5.881, 1.96, 2.079], [1.96, 0.0, 3.465], [1.96, 3.921, 3.465], [5.881, 0.0, 3.465], [5.881, 3.921, 3.465], [3.921, 3.921, 4.852], [3.921, 0.0, 4.852], [7.841, 3.921, 4.852], [7.841, 0.0, 4.852], [3.95, 5.887, 6.202], [3.936, 1.951, 6.273], [7.806, 5.875, 6.242], [7.816, 1.964, 6.258], [1.987, 5.881, 7.526], [1.938, 1.928, 7.62], [5.842, 5.884, 7.686], [5.881, 1.964, 7.749], [2.001, 3.94, 8.877], [2.003, 7.789, 8.949], [6.1, 7.805, 9.119], [5.884, 3.956, 9.169], [0.166, 4.67, 10.162], [5.052, 1.882, 10.158], [3.956, 7.642, 10.343], [0.147, 7.026, 10.426], [3.756, 3.962, 10.457], [1.89, 0.34, 11.385], [6.826, 3.302, 11.45], [4.415, 5.819, 11.6], [3.485, 1.946, 11.923], [0.62, 4.561, 12.611], [5.835, 7.188, 12.72], [0.19, 1.602, 12.649], [2.968, 4.242, 12.744], [0.298, 7.008, 12.786], [5.651, 1.685, 12.835], [2.685, 6.627, 13.035], [5.315, 4.068, 13.09], [6.848, 5.484, 14.199], [1.43, 2.958, 14.158], [4.216, 0.223, 14.208], [0.422, 6.996, 15.265], [2.975, 4.302, 15.248], [5.638, 1.729, 15.265], [2.778, 6.691, 15.524], [5.344, 4.114, 15.512], [0.16, 1.47, 15.518], [2.531, 1.278, 15.579], [5.139, 6.456, 15.728], [7.693, 3.805, 15.75], [6.566, 0.061, 16.841], [1.31, 5.307, 16.81], [3.981, 2.665, 16.832], [2.799, 6.741, 17.974], [5.408, 4.151, 17.986], [0.152, 1.493, 18.004], [5.19, 6.526, 18.279], [7.788, 3.868, 18.186], [2.511, 1.265, 18.092], [4.895, 1.027, 18.386], [7.548, 6.261, 18.39], [2.312, 3.648, 18.337], [1.182, 7.701, 19.55], [3.737, 5.091, 19.511], [6.321, 2.496, 19.527], [5.121, 6.49, 20.807], [7.819, 3.909, 20.649], [2.634, 1.368, 20.574], [7.546, 6.307, 20.83], [2.318, 3.695, 20.831], [4.99, 1.024, 20.892], [7.322, 0.831, 21.057], [2.097, 6.041, 21.126], [4.69, 3.418, 21.091]]}, "structure_relaxed_in_r2scan": {"lattice_angstrom": [[7.841, 0.0, 0.0], [0.0, 7.841, 0.0], [2.421, -2.696, 37.756]], "species": ["Ni", "Ni", "Ni", "As", "As", "As", "Ni", "Ni", "Ni", "As", "As", "As", "Ni", "Ni", "Si", "Si", "Si", "Si", "Ge", "Ge", "Ge", "Ge", "Si", "Si", "Si", "Si", "Ge", "Ge", "Ge", "Ge", "Si", "Si", "Si", "Si", "Ge", "Ge", "Ge", "Ge", "Si", "Si", "Si", "Si", "Ge", "Ge", "Ge", "Ge", "Si", "Si", "Si", "Si", "Ge", "Ge", "Ge", "Ge", "Si", "Si", "Si", "Si", "Ge", "Ge", "Ge", "Ge", "Si", "Si", "Si", "Si", "Ge", "Ge", "Ge", "Ge", "Si", "Si", "Si", "Si", "Ge", "Ge", "Ge", "Ge", "Si", "Ni", "Si", "Si", "Si", "Ni", "Ni", "Ni", "As", "As", "As", "As", "Ni", "Ni", "Ni", "As", "As", "Ni", "Ni", "Ni", "As", "As", "As", "Ni", "Ni", "Ni", "As", "As", "As", "Ni", "Ni", "Ni", "As", "As", "As", "Ni", "Ni", "Ni", "As", "As", "As", "Ni", "Ni", "Ni", "As", "As", "As", "Ni", "Ni", "Ni", "As", "As", "As"], "cartesian_positions_angstrom": [[3.784, 7.498, -15.544], [1.013, 2.45, -15.506], [6.374, 4.875, -15.542], [7.788, 6.328, -14.418], [5.176, 1.192, -14.402], [2.428, 3.708, -14.167], [2.245, 6.06, -14.249], [4.824, 3.508, -14.25], [7.571, 0.885, -14.179], [4.582, 5.823, -14.009], [7.269, 3.281, -13.979], [2.03, 0.258, -13.118], [6.019, 7.316, -13.033], [3.564, 2.037, -12.793], [7.794, 0.165, -11.828], [4.726, 3.866, -11.832], [4.282, 7.852, -11.716], [7.139, 3.921, -11.661], [7.811, 5.943, -10.516], [3.946, 5.795, -10.493], [7.825, 2.029, -10.362], [3.988, 1.986, -10.359], [1.957, 5.833, -9.121], [5.882, 5.91, -9.038], [1.98, 1.994, -9.04], [5.913, 1.961, -8.937], [1.965, 7.818, -7.706], [1.966, 3.934, -7.636], [5.897, 3.957, -7.62], [5.875, 7.829, -7.597], [3.928, 3.932, -6.244], [3.898, -0.007, -6.25], [0.011, 3.927, -6.236], [0.022, -0.008, -6.255], [3.921, 5.881, -4.852], [3.921, 1.96, -4.852], [0.0, 5.881, -4.852], [0.0, 1.96, -4.852], [5.881, 1.96, -3.465], [5.881, 5.881, -3.465], [1.96, 1.96, -3.465], [1.96, 5.881, -3.465], [5.881, 3.921, -2.079], [5.881, 0.0, -2.079], [1.96, 3.921, -2.079], [1.96, 0.0, -2.079], [0.0, 0.0, -0.693], [0.0, 3.921, -0.693], [3.921, 0.0, -0.693], [3.921, 3.921, -0.693], [0.0, 1.96, 0.693], [0.0, 5.881, 0.693], [3.921, 1.96, 0.693], [3.921, 5.881, 0.693], [1.96, 5.881, 2.079], [1.96, 1.96, 2.079], [5.881, 5.881, 2.079], [5.881, 1.96, 2.079], [1.96, 0.0, 3.465], [1.96, 3.921, 3.465], [5.881, 0.0, 3.465], [5.881, 3.921, 3.465], [3.921, 3.921, 4.852], [3.921, 0.0, 4.852], [7.841, 3.921, 4.852], [7.841, 0.0, 4.852], [3.942, 5.89, 6.207], [3.92, 1.951, 6.271], [7.813, 5.876, 6.236], [7.793, 1.965, 6.259], [1.981, 5.882, 7.532], [1.915, 1.934, 7.604], [5.849, 5.899, 7.662], [5.855, 1.969, 7.741], [1.982, 3.93, 8.878], [1.982, 7.805, 8.95], [6.128, 7.801, 9.128], [5.883, 3.983, 9.176], [0.17, 4.669, 10.182], [5.064, 1.879, 10.086], [3.947, 7.636, 10.295], [0.156, 7.023, 10.46], [3.745, 3.954, 10.438], [1.906, 0.35, 11.396], [6.856, 3.259, 11.43], [4.411, 5.825, 11.551], [3.534, 1.934, 11.929], [0.64, 4.562, 12.623], [5.86, 7.181, 12.712], [0.228, 1.62, 12.6], [3.017, 4.212, 12.729], [0.332, 7.034, 12.82], [5.691, 1.685, 12.883], [2.723, 6.633, 13.007], [5.386, 4.09, 13.056], [6.874, 5.5, 14.206], [1.434, 2.938, 14.14], [4.201, 0.249, 14.175], [0.465, 7.044, 15.279], [2.968, 4.285, 15.27], [5.653, 1.736, 15.294], [2.836, 6.69, 15.562], [5.341, 4.145, 15.512], [0.19, 1.53, 15.682], [2.554, 1.311, 15.554], [5.187, 6.498, 15.671], [7.714, 3.84, 15.745], [6.572, 0.036, 16.863], [1.301, 5.329, 16.814], [3.99, 2.682, 16.841], [2.801, 6.731, 17.997], [5.416, 4.163, 18.004], [0.128, 1.464, 18.078], [5.2, 6.539, 18.355], [7.8, 3.862, 18.226], [2.486, 1.27, 18.077], [4.892, 1.035, 18.385], [7.562, 6.263, 18.39], [2.314, 3.664, 18.335], [1.184, 7.691, 19.584], [3.726, 5.08, 19.529], [6.322, 2.47, 19.547], [5.087, 6.463, 20.874], [7.778, 3.864, 20.725], [2.627, 1.354, 20.601], [7.506, 6.26, 20.808], [2.286, 3.704, 20.868], [4.962, 1.014, 20.908], [7.301, 0.788, 21.067], [2.095, 6.039, 21.135], [4.68, 3.422, 21.099]]}}], "notes_on_the_results": {"notes": ["in 1 of its 2 cells the two crystals have mixed, so the interface isn't abrupt: the barrier there is that of the mixed layer found, and not of the contact's own crystal and face, and the interface energy includes the heat of that reaction, as far as this thin cell and short search let it go", "the search could add or remove atoms at the chemical potentials given, as if from a reservoir, and the interface energy includes what that gained; had the two crystals been their only source, with pure elements left over, the same cells would give 1.03 J/m², or less if those elements reacted in turn"]}, "run_times": ["structure search with the learned potential PET-MAD, 2 runs (131 to 189 atoms): 655 to 818 s each on 16 vCPUs (AMD EPYC).", "r²SCAN relaxation in our DFT code, 2 runs (131 to 189 atoms): 130 to 258 s each on 16 vCPUs (AMD EPYC).", "r²SCAN single point in our DFT code (189 atoms): 671 s on 60 vCPUs (AMD EPYC).", "r²SCAN single point in our DFT code (131 atoms): 181 s on 16 vCPUs (AMD EPYC)."]}